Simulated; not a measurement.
{"formula": "RbYbCoO3", "space_group": "Cmcm", "property": "relaxed structure and formation energy", "method": {"name": "r²SCAN+U (U = 2.3 eV on Co)", "program": "our DFT code", "known_error": "On oxides and halides with a U in our tests, it missed measured formation enthalpies by 0.03 eV per atom and volumes by 1% on average."}, "notes": ["The values with spin–orbit coupling rest on a further run, with no atom moved and the spins started along c. All the others leave it out. In our tests on six compounds, our DFT code and VASP differed by 0.01 eV per atom on average in the coupling's effect on the formation energy.", "The hull is built from a list of measured and predicted phases of these elements, in the same method. Most of those were relaxed by a learned potential and then loosely by DFT, which in a few left the potential's cell as it was.", "The energies of the metals with a U, and of O₂, F₂ and Cl₂, each have a shift that is fitted to measured formation enthalpies.", "A label such as O1 counts that element's sites, in the structure's order.", "The formation energy is relative to bcc Rb, fcc Yb, Co's fitted energy and O₂'s fitted energy.", "Our list of phases has no other structure of this formula, so none was compared.", "r²SCAN binds trivalent Yb too weakly, by about 0.6 eV for each Yb atom beyond its usual error, and divalent YbCl₂ by 0.4, in our tests against measurement. It also puts Yb's filled 4f levels too high, which narrows the gap of a compound of divalent Yb or closes it.", "Its gap is called direct or indirect in the zone of the magnetic cell, which is twice as large as the crystal's primitive cell and folds its bands.", "Beside the open 4f shell of trivalent Ce, Eu or Yb, the gap in r²SCAN+U usually opens at the 4f levels, and was 4 to 8 times too narrow in our tests on five oxides.", "r²SCAN+U can choose the wrong magnetic order, or give one to a crystal that really has none."], "caution": "Some of these results are doubtful; see the notes after them.", "values": {"formation_energy_eV_per_atom": -2.207, "energy_above_hull_meV_per_atom": 59, "band_gap_eV": 0.52, "gap_is_direct": false, "least_direct_gap_eV": 0.53, "density_g_per_cm3": 6.09, "volume_Å3_per_atom": 16.62, "magnetic_order": "antiferromagnetic", "kind_of_order_is_decided_in_this_method": true, "net_moment_μB_per_formula_unit": 0.0, "formation_energy_with_spin_orbit_eV_per_atom": -2.226, "band_gap_with_spin_orbit_eV": 0.5, "dimensions_of_bonding": 3, "is_polar": false, "nearest_neighbours_Å": {"Co–O": 1.92, "Yb–O": 2.25, "Rb–O": 2.97}, "neighbours": {"Rb": "8 O (2 at 2.97, 2 at 3.14 and 4 at 3.29 Å) [1 more O at 3.90 Å]", "Yb": "6 O (4 at 2.25 and 2 at 2.31 Å) [YbO₆ octahedron, angles 78 to 102°]", "Co": "4 O (2 at 1.92 and 2 at 2.03 Å) [CoO₄, with angles of 101, 119 and 136°]", "O1": "2 Co at 2.03 Å (119° apart), 2 Yb at 2.31 Å and 2 Rb at 2.97 Å", "O2": "1 Co at 1.92 Å, 2 Yb at 2.25 Å and 3 Rb (1 at 3.14 and 2 at 3.29 Å)"}, "shortest_distances_of_other_pairs_Å": {"Yb–Co": 2.92, "Rb–Co": 3.36, "Rb–Rb": 3.49, "Yb–Yb": 3.49, "Co–Co": 3.49}, "lowest_mixture_of_other_formulas": [{"formula": "RbYbO2", "space_group": "R-3m", "share_of_atoms": 0.667, "formation_energy_eV_per_atom": -2.784, "structure_is_from": "the Materials Project"}, {"formula": "CoO", "space_group": "P6_3mc", "share_of_atoms": 0.333, "formation_energy_eV_per_atom": -1.233, "structure_is_from": "the Materials Project"}], "energy_above_that_mixture_meV_per_atom": 59}, "structure": {"cell": {"a": 3.486, "b": 12.61, "c": 9.074}, "sites": [["Rb", "4c", 0, 0.2761, 0.25], ["Yb", "4a", 0, 0, 0], ["Co", "4c", 0, 0.5483, 0.25], ["O", "4c", 0, 0.9664, 0.25], ["O", "8f", 0, 0.3943, 0.554]], "relaxed_in": "r²SCAN+U (U = 2.3 eV on Co)", "before_relaxation": {"source": "a guess, made by putting other elements into a known structure and scaling its cell", "space_group": "Cmcm", "cell": {"a": 3.461, "b": 12.183, "c": 9.205}, "sites": [["Rb", "4c", 0, 0.2812, 0.25], ["Yb", "4a", 0, 0, 0], ["Co", "4c", 0, 0.561, 0.25], ["O", "4c", 0, 0.9896, 0.25], ["O", "8f", 0, 0.3837, 0.5702]]}}, "notes_on_the_results": {"notes": ["DFT reaches this structure both by itself and after a learned potential has taken the relaxation's first steps. No distortion of lower symmetry was looked for, except any that an order of spins or orbitals brings, so the crystal may be unstable against one.", "Through its 6 O, Yb shares edges with 2 Yb and 4 Co, and corners with 2 Yb (Yb–O–Yb 159°). Through its 4 O, Co shares edges with 4 Yb, and corners with 2 Co (Co–O–Co 119°). That count leaves out Rb.", "The CoO in the mixture lies 4 meV per atom below its usual form, which is in space group Fm-3m (COD 1533087).", "Occupations of the d shells' natural orbitals, out of 1 for each spin, with U = 2.3 eV on Co: Co, majority 0.99 × 3, 0.98 × 2 and minority 0.99, 0.97, 0.18, 0.13, 0.10.", "The electrons with a U may settle in several states, and this is the lowest that a search found in this cell."]}, "run_times": {"relaxation_and_ground_state": ["The learned potential PET-OMat, first guess at the structure, which DFT may not use (12 atoms): 9 s on 4 vCPUs (Intel Xeon).", "Our DFT code, r²SCAN+U single point, 14 runs: from 69 s (12 atoms, 120 k-points, light settings) to 9.4 min (12 atoms, 81 k-points, spin-polarised) on 4 vCPUs (Intel Xeon), summing to 46 min.", "Our DFT code, r²SCAN+U single point, 9 runs (spin-polarised): from 28 s (12 atoms, 120 k-points, light settings) to 5.0 min (24 atoms, 96 k-points) on 16 vCPUs, summing to 14 min.", "Our DFT code, r²SCAN+U search for the lowest filling of the orbitals, 3 runs (spin-polarised, light settings): from 2.0 min (24 atoms, 8 k-points) to 3.9 min (12 atoms, 20 k-points) on 4 vCPUs (Intel Xeon), summing to 9.1 min.", "Our DFT code, r²SCAN+U relaxation, 3 runs (spin-polarised): from 2.7 min (12 atoms, 120 k-points, 8 steps) to 5.4 min (12 atoms, 96 k-points, 6 steps) on 16 vCPUs (Intel Xeon), summing to 11 min.", "Our DFT code, r²SCAN+U relaxation, with its SCF unconverged (12 atoms, 96 k-points, spin-polarised): 82 s on 16 vCPUs (Intel Xeon).", "Our DFT code, r²SCAN+U single point with band energies, 3 runs (24 atoms, spin-polarised): from 2.4 min (36 k-points, bands at 13 k-points) to 3.2 min (96 k-points, bands at 136 k-points) on 16 vCPUs (Intel Xeon), summing to 8.5 min.", "Our DFT code, r²SCAN+U+SOC single point with band energies (24 atoms, 36 k-points, bands at 13 k-points): 24 min on 16 vCPUs (Intel Xeon).", "Together these used 20 vCPU-hours."]}}